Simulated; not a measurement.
{"formula": "HfTiSe4", "space_group": "P2/m", "property": "dielectric response", "method": {"name": "r²SCAN perturbation theory for the field, and r²SCAN+rVV10 finite displacements for the vibrations, at 0 K", "program": "dft", "known_error": "In our tests against measurements, in r²SCAN, electronic permittivities were typically 5% off (81 crystals)."}, "caution": "Some of these results are doubtful; see the notes after them.", "structure": {"cell": {"a": 6.129, "b": 3.657, "c": 6.335, "beta": 90.04}, "sites": [["Hf", "1a", 0, 0, 0], ["Ti", "1f", 0, 0.5, 0.5], ["Se", "2m", 0.2472, 0, 0.3429], ["Se", "2n", 0.2543, 0.5, 0.8241]], "relaxed_in": "r²SCAN+rVV10", "starting_structure": "a calculated one from the Materials Project"}, "values": {"static_permittivity": null, "electronic_permittivity": null, "ionic_permittivity": null, "refractive_index": null, "principal_refractive_indices": null, "birefringence": null, "reflectance_below_the_gap": null, "electronic_polarisability_Å3_per_formula_unit": null, "static_permittivity_tensor": null, "electronic_permittivity_tensor": null, "born_charges_e": null, "infrared_active_frequencies_cm-1": null, "permittivity_that_each_adds": null, "other_optical_frequencies_cm-1": null, "highest_polar_longitudinal_frequency_cm-1": null}, "ground_state": {"method": "r²SCAN+rVV10", "program": "dft", "energy_above_hull_meV_per_atom": 15, "magnetic_order": "none"}, "notes_on_the_results": {"notes": ["The numbers that follow are only as calculated, and are too unsure to count as results. In r²SCAN+rVV10 the gap is only 0.06 eV, under our limit of 0.1 eV, below which the response to a field may not be converged.", "Electronic permittivity ε∞, with the ions held: 21.62 along b, and from 8.16 to 19.73 in the plane of a and c, with a mean of 16.50. Well below the gap and above the vibrations, the mean gives a refractive index of 4.062, and the birefringence is 1.793. Light that passes straight through the layers has indices of 4.442 and 4.650, which differ by 0.208. The least direct gap is only 0.21 eV in r²SCAN+rVV10, whose gaps are usually too narrow, so the electronic permittivity and the figures that grow with it may be too large. In our tests r²SCAN's ε∞ was 7% above measurement in GaAs, but 29% in Cu₂O, whose band edge has d states.", "Born charges in e, as means over directions: Hf +5.25 (principal values +1.51, +6.15 and +8.10), Ti +6.61 (principal values +2.34, +7.68 and +9.82), Se1 −3.23 (principal values −4.94, −3.75 and −0.99), Se2 −2.70 (principal values −4.12, −3.05 and −0.95).", "The static permittivity is too unsure to count as a result. A vibration at Γ is imaginary, at 81i cm⁻¹, so in r²SCAN+rVV10 the crystal would distort, unless zero-point motion or heat holds it. The ions' response holds only at a minimum. Moving the atoms along the vibration at 81i cm⁻¹ would lower the space group to P2. From the electrons and the real vibrations alone, the static permittivity would be 47.8 along b, and from 9.19 to 113 in the plane of a and c, with a mean of 56.5. That leaves out a polar vibration that came out imaginary or at zero, so a real crystal's value may be far higher for a field along that vibration's dipole.", "Optical vibrations at Γ, without the longitudinal shift, in cm⁻¹: 81i*, 67*, 89*, 89*, 130*, 137, 142*, 145, 157, 175, 181*, 192, 209, 252*, 274*. Those marked * are infrared-active. The lowest optical vibration's kinetic energy is 74% Ti and 24% Se, and the highest one's 69% Ti, 21% Se and 10% Hf. With the field that a long polar wave brings, the highest frequency in any direction is 289 cm⁻¹, and that vibration's kinetic energy is 79% Ti and 17% Se.", "By site, the lowest vibration's kinetic energy is 74% Ti and 22% Se1.", "Spin–orbit coupling closes the gap in r²SCAN+rVV10, so these values, which leave it out, may be far off.", "The remaining notes are on the crystal's structure and ground state.", "In r²SCAN+rVV10, a gap as narrow as this crystal's is often half the real one, or less.", "Spin–orbit coupling takes the ground state's density of states at the Fermi level from 0.00 to 0.05 per eV per atom."]}, "run_times": {"this_property": ["r²SCAN+rVV10 finite-difference Γ-point phonons with their ground state (6 atoms, 240 k-points): 56 s on 16 vCPUs (AMD EPYC).", "r²SCAN DFPT permittivity and Born charges with their ground state (6 atoms, 240 k-points, 2,600-point k-mesh for the density and further k-points of its own for the field's response): 74 s on 16 vCPUs (AMD EPYC).", "Together these used 35 vCPU-minutes."]}}